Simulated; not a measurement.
{"formula": "Mg4TaPd15", "space_group": "P4/mmm", "property": "optical response and colour of a metal", "method": {"name": "r²SCAN", "program": "dft", "known_error": "In our tests on 21 metals, its reflectance near 633 nm missed the measured one by 4 percentage points in the median, but by 19 to 28 in copper, TiN and AuAl₂, and in an earlier test by 38 in VN."}, "notes": ["The spectrum is that of independent particles, without local fields or spin–orbit coupling. The free electrons' damping isn't calculated, but taken as 0.1 eV. The transitions between bands are smeared by 0.1 eV, and their lifetimes, which would smooth peaks and dips, are left out.", "A reflectance is a flat surface's at normal incidence, and the colour is that of its mirror reflection in daylight. They and ε are means over polarisations. The film is free-standing and has that mean ε, and the sunlight is AM1.5G. The sphere is far smaller than the wavelength, and a value for a range is a mean over photon energy.", "The lowest plasmon is taken as the first energy at which ε₁ rises through zero with an ε₂ under 2, or under 5 if that zero is sharp."], "structure": {"cell": {"a": 3.932, "c": 19.666}, "sites": [["Mg", "2g", 0, 0, 0.2011], ["Mg", "2g", 0, 0, 0.3994], ["Ta", "1a", 0, 0, 0], ["Pd", "1c", 0.5, 0.5, 0], ["Pd", "2e", 0, 0.5, 0.5], ["Pd", "2h", 0.5, 0.5, 0.1989], ["Pd", "2h", 0.5, 0.5, 0.4008], ["Pd", "4i", 0, 0.5, 0.0967], ["Pd", "4i", 0, 0.5, 0.3001]], "relaxed_in": "r²SCAN", "starting_structure": "a calculated one from the Alexandria database"}, "values": {"unscreened_plasma_energy_of_free_electrons_eV": 3.79, "least_unscreened_plasma_energy_over_polarisations_eV": 3.08, "polarisation_of_plasmon_and_onset": "across c", "lowest_plasmon_eV": null, "interband_onset_eV": null, "reflectance_percent": {"450 nm": 57, "550 nm": 60, "633 nm": 59, "650 nm": 59}, "permittivity_at_633_nm": {"ε1": -2.5, "ε2": 25}, "interband_ε2": {"0.5 eV": 114, "0.75 eV": 73, "1 eV": 30, "1.25 eV": 22, "1.5 eV": 23, "2 eV": 25, "3 eV": 14, "5 eV": 5.3}, "plasmonic_quality_−ε1/ε2_at_633_nm": 0.1, "colour_CIELAB": {"L*": 82, "a*": -1, "b*": 2, "C*": 3}, "sunlight_absorbed_by_an_opaque_piece_percent": 37, "daylight_through_a_10_nm_film_percent": 19, "width_of_hyperbolic_range_eV": 0.0, "absorption_of_a_small_sphere_in_water_um2_per_um3": {"400 to 700 nm": 15, "700 to 1350 nm": 5.4}, "mean_interband_ε2_from_800_to_2500_nm": 47}, "ground_state": {"method": "r²SCAN", "program": "dft", "energy_above_hull_meV_per_atom": 16, "magnetic_order": "none"}, "notes_on_the_results": {"notes": ["The free electrons' plasma energy is 3.79 eV (4.1 across c and 3.1 along c). The plasmon is given for light polarised across c, where the crystal conducts best. That polarisation's ε₁ first rises through zero at 1.45 eV, but with an ε₂ of 23 that is too damped to count as a plasmon. That polarisation has no plasmon up to 24 eV.", "For light polarised across c, the ε₂ of the transitions between bands is already over 1 at 0.3 eV, the lowest energy that is looked at, so no onset is given.", "At 633 nm, depending on the polarisation, it reflects 60% across c and 57% along c, a contrast of 3 points.", "The absorption of a small sphere of it in water has no strong, clear peak between 0.5 and 5 eV, but rises to 101 μm² per μm³ by 5 eV. The sphere's plasmon needs ε₁ near −3.5 and a small ε₂.", "From 1.46 eV to 1.78 eV, ε₁ is negative for one polarisation and positive for another. But to count as hyperbolic it has to be larger in size than ε₂ in both, and no such range is 0.05 eV wide. Within that stretch it comes nearest at 1.60 eV, where ε is 1.9 + 25i across c and −2.7 + 21i along c."]}, "run_times": {"this_property": ["r²SCAN single point with independent-particle optics (20 atoms, 256 k-points, 128-point k-mesh for the optics, 336 bands, k·p interpolation between the k-points): 3.9 min on 4 vCPUs (AMD EPYC)."]}}